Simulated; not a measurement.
{"molecule": "SbCl2(OiPr)", "what": "The cross section and rate for the ionisation of dichloro(isopropoxo)antimony by electrons, with its polarisability, in the gas", "formula": "C3H7Cl2OSb", "ligands": {"OiPr": "isopropoxo"}, "about": "Each species is calculated as one molecule in vacuum, in its lowest form found. Molecules are chosen to fill series, and some have never been made.", "series": ["The ions of MCl2(OiPr), in the gas", "The ions of Sb(OiPr)X2, in the gas", "The ions of SbCl2X, in the gas"], "method": {"structure": "The lowest form found of the neutral, a singlet, from starts that the learned potential OrbMol-v2 proposed. It was relaxed in ωB97X-D3(BJ), in PySCF.", "cross_section": "The binary-encounter-Bethe (BEB) model of Kim and Rudd (Phys. Rev. A 50, 3954), a formula with no fitted constant, on the binding and kinetic energies of Hartree–Fock orbitals from PySCF 2.15.1. Those are in def2-TZVP. The level with the largest share (80%) of the orbital that ωB97X-D3(BJ)'s ion lacks is moved to ωB97M-V's vertical ionisation energy, as is any that lies above that, and the others keep Hartree–Fock's energies, which are often too deep. The rates depend strongly on those levels, so they're rougher than the peak. It's the total over all the ions that a collision gives, but leaves out excitation followed by autoionisation. Orbitals of like energies are listed together. Atoms beyond Ne have that basis uncontracted, and SBKJC core potentials, after Huo and Kim (Chem. Phys. Lett. 319, 576). Ionisation from those cores is left out.", "on_G₀W₀'s_levels": "The same sum, on ωB97X-D3(BJ)'s orbitals in that basis, with their binding energies from PySCF's G₀W₀ (density-fitted, by analytic continuation), and with no level moved. Each estimates a band of the photoelectron spectrum, without spin–orbit coupling, though beyond about 20 eV a real band often breaks up into satellites. Levels that DFT puts deeper than 40 eV only keep DFT's energies, and are marked so. A level's make-up is Löwdin's, in the free atoms' orbitals.", "dipole_and_polarisability": "ωB97M-V without its VV10 term, in PySCF, with all electrons in x2c-TZVPPall and diffuse functions. The polarisability is the electronic part alone, from the dipole in small static fields."}, "checks_against_measurements": ["On 13 measured peak cross sections of main-group molecules (etchants, CO2 and halides of Si, Ga, Ge and Sn), BEB on Hartree–Fock's levels is off by a mean of 1.54 Å² (20.6%), and it misses the limits that were set beforehand (20% in values, 50% in their differences, and 85% of those with the right sign). Its mean signed error is -9.8%, and its largest is 3.71 Å². Its differences between related molecules are 38% off, and 10 of the 11 that are clearly not zero have the right sign. On those 13, BEB on G₀W₀'s levels is off by 22.7%, and misses the limits too. On 7 more (alcohols, oxides of nitrogen and C2H2), which are too few to judge, the two are off by 12.5% and 20.6%, or 16.1% and 19.5% with a rough value for SiMe4.", "The rates, and the cross sections away from the peak, aren't checked.", "On 240 measured photoelectron bands up to 20 eV, of 50 small closed-shell molecules with no metal (matched in order), G₀W₀ is off by a mean of 0.24 eV (1.6%) and at most 1.0 eV, which passes the limit of 3% that was set beforehand. On 58 measured first bands of closed shells, many with heavy atoms, G₀W₀ is off by a mean of 0.15 eV (1.3%) and at most 0.5 eV, which passes the limit of 3% that was set beforehand. Radicals' aren't checked.", "On 16 measured polarisabilities (of hydrides, halides, three metallocenes and OsO4), ωB97M-V is off by a mean of 0.31 Å³ (3.6%), which passes the limit of 6% that was set beforehand, as do its trends. It had no case like this one, so this counts as unchecked."], "vertical_ionisation_energy_eV": {"ωB97M-V": 10.32, "PBE0-D3(BJ)": 10.06, "r²SCAN-D4": 9.81, "B2GP-PLYP-D3(BJ)": 10.45, "CCSD(T)": 10.49}, "Hartree–Fock_orbitals_[binding_eV,kinetic_eV,electrons]": [[10.9, 21.7, 2], [12.1, 44.4, 2, "moved to the ionisation energy"], [12.3, 26.7, 2], [12.4, 39.5, 2], [12.9, 25.3, 4], [13.6, 24.4, 2], [13.8, 32.2, 2], [14.5, 23.8, 2], [14.6, 31.6, 2], [14.7, 36.4, 2], [14.8, 27.2, 2], [16.7, 35.8, 4], [17.4, 24.9, 2], [20.2, 26.6, 2], [22.0, 37.3, 2], [25.5, 35.2, 2], [28.4, 39.6, 2], [29.2, 14.6, 2], [29.9, 13.8, 2], [36.7, 67.2, 2], [305.9, 435.9, 6], [559.6, 794.5, 2]], "BEB_cross_section_Å²": {"12 eV": 0.322, "15 eV": 2.04, "20 eV": 6.41, "30 eV": 12.7, "50 eV": 17.9, "70 eV": 19.0, "100 eV": 18.5, "200 eV": 14.6, "500 eV": 8.49, "1000 eV": 5.13}, "its_peak": {"eV": 74, "Å²": 19.1}, "BEB_rate_coefficient_for_Maxwellian_electrons_m³_per_s": {"kT = 2 eV": {"value": 3e-16, "with_the_methods'_highest_and_lowest_ionisation_energies": [2.9e-16, 3.3e-16]}, "kT = 3 eV": {"value": 2.9e-15, "with_the_methods'_highest_and_lowest_ionisation_energies": [2.9e-15, 3.1e-15]}, "kT = 5 eV": {"value": 2.2e-14, "with_the_methods'_highest_and_lowest_ionisation_energies": [2.2e-14, 2.3e-14]}, "kT = 10 eV": {"value": 1.2e-13, "with_the_methods'_highest_and_lowest_ionisation_energies": [1.2e-13, 1.3e-13]}}, "on_G₀W₀'s_levels": {"G₀W₀_levels_[binding_eV,kinetic_eV,electrons,make-up]": [[10.6, 24.2, 2, "45% Cl 3p, 24% Sb 5p"], [10.7, 52.2, 2, "55% O 2p, 23% C 2p"], [11.3, 43.6, 2, "36% O 2p, 21% C 2p"], [11.5, 25.0, 2, "97% Cl 3p"], [11.9, 24.8, 2, "92% Cl 3p"], [12.1, 25.0, 2, "73% Cl 3p"], [12.6, 27.0, 2, "71% Cl 3p"], [12.9, 33.4, 2, "55% C 2p, 30% H 1s"], [13.7, 32.3, 4, "36% C 2p, 23% H 1s"], [13.8, 24.2, 2, "45% Cl 3p, 25% C 2p"], [13.8, 26.0, 2, "45% C 2p, 29% H 1s"], [15.1, 34.1, 2, "49% C 2p, 24% O 2p"], [15.5, 33.3, 2, "54% C 2p"], [16.2, 27.5, 2, "35% C 2p"], [18.4, 28.5, 2, "24% C 2p"], [19.7, 34.5, 2, "23% O 2p"], [22.6, 36.1, 2, "48% C 2s, 32% H 1s"], [24.6, 14.8, 2, "91% Cl 3s"], [24.7, 40.7, 2, "51% C 2s, 21% H 1s"], [25.4, 14.1, 2, "78% Cl 3s"], [30.8, 66.4, 2, "64% O 2s"], [280.0, 435.5, 6, "99% C 1s", "DFT's"], [523.2, 793.8, 2, "100% O 1s", "DFT's"]], "BEB_cross_section_Å²": {"12 eV": 0.421, "15 eV": 2.91, "20 eV": 7.95, "30 eV": 15.0, "50 eV": 20.4, "70 eV": 21.4, "100 eV": 20.6, "200 eV": 16.1, "500 eV": 9.3, "1000 eV": 5.6}, "its_peak": {"eV": 71, "Å²": 21.4}, "BEB_rate_coefficient_for_Maxwellian_electrons_m³_per_s": {"kT = 2 eV": 4e-16, "kT = 3 eV": 3.8e-15, "kT = 5 eV": 2.7e-14, "kT = 10 eV": 1.5e-13}, "agreement": "Its first level, at 10.59 eV, is 3% above ωB97M-V's vertical ionisation energy without its spin–orbit shift. Its peak is 12% above that on Hartree–Fock's levels, and its rate at kT = 3 eV is 30% above theirs."}, "in_ωB97M-V": {"dipole_moment_D": 1.56, "mean_polarisability_Å³": 16.2}, "atoms_in_ωB97X-D3(BJ)_Å": "Sb 0.000 0.000 0.000; Cl 0.071 2.143 -0.934; Cl 2.208 -0.545 -0.547; C -1.604 -0.139 -3.618; C -0.444 -0.740 -2.840; C -0.012 -2.105 -3.354; O -0.855 -0.886 -1.463; H -1.331 -0.010 -4.678; H -2.484 -0.799 -3.561; H -1.875 0.844 -3.206; H 0.417 -0.050 -2.888; H -0.848 -2.819 -3.288; H 0.828 -2.492 -2.759; H 0.308 -2.036 -4.406", "run_times": ["ωB97X-D3(BJ) relaxations of a neutral species, with its vibrations, and its single points in four functionals and with spin–orbit coupling, and its ions at that structure, its Hartree–Fock orbitals and its dipole in small fields, in PySCF (14 atoms): 773 s on 8 vCPUs (AMD EPYC).", "ωB97X-D3(BJ) single points of a neutral and its cation, with the neutral's Hartree–Fock orbitals and G0W0 levels, in PySCF (14 atoms): 226 s on 8 vCPUs (AMD EPYC)."]}